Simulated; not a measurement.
{"formula": "Y3RhGa3Ge2", "space_group": "P-62m", "property": "Bader charges", "method": {"name": "r²SCAN, with Bader's analysis of the density", "program": "our DFT code", "known_error": "In our tests on over 100 crystals, our DFT code's and VASP's mean charges of an element differed by 0.01 e in the median, and by about 0.3 e at most, in perchlorates, where our DFT code's match a calculation with all the electrons."}, "notes": ["A Bader charge is not an oxidation state: in a salt it's usually smaller, and in an alloy it also counts how the atoms share the space.", "Our own script averages the atoms' charges, and gives any maximum of the density on a bond between two like atoms of a non-metal or metalloid to those atoms.", "Electrons between the atoms, as in an electride, count as an atom's unless the density has a maximum there."], "values": {"mean_charges_e": {"Y": 1.61, "Rh": -1.33, "Ga": -0.12, "Ge": -1.57}, "mean_basin_volumes_Å3": {"Y": 15.7, "Rh": 22.0, "Ga": 18.0, "Ge": 26.2}}, "structure": {"cell": {"a": 6.95, "c": 4.2}, "sites": [["Y", "3f", 0.4101, 0, 0], ["Rh", "1a", 0, 0, 0], ["Ga", "3g", 0.7688, 0, 0.5], ["Ge", "2d", "1/3", "2/3", 0.5]], "relaxed_in": "r²SCAN", "starting_structure": "a calculated one from the Alexandria database"}, "ground_state": {"method": "r²SCAN", "program": "our DFT code", "energy_above_hull_meV_per_atom": 0, "magnetic_order": "none"}, "run_times": {"this_property": ["Our DFT code, r²SCAN single point with Bader charges (9 atoms, 588 k-points): 44 s on 4 vCPUs (Intel Xeon)."]}}